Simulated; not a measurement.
{"material": "Im-3m K(110) on Pm-3m Ba₃SnO(110)", "family": "joints between two conductors", "design": {"substrate": "Ba3SnO", "film": "K", "fit": 1}, "method": "One abrupt interface between two stoichiometric slabs in vacuum, at 0 K, with the film strained to the substrate. Indices are on the axes of each space group's standard setting. Each crystal was relaxed beforehand in r²SCAN+rVV10 in VASP. The learned potential PET-MAD ranked its faces and endings, and with D3 chose the arrangement, and but for magnetic metals and some other magnets set the film's thinning and inner displacements and each slab's far face, which DFT holds as they are. r²SCAN+rVV10 in our DFT code (PAW, 480 eV, dipole correction) relaxed up to 6 Å on each side of the interface, and the same atoms of each slab alone, for up to three pairs of endings. The values are those of the pair with the highest work of separation less the cost of its two cuts, which is the potential's less what the bare slabs gain in DFT.", "check_against_measurements": {"summary": "The works were compared with published values for 30 pairs. The 6 pairs of solid elements, whose values rest on estimated surface energies, were 0.27 J/m² off (root mean square), but the 24 of a metal on a carbide, nitride or boride, mostly measured as liquid drops and then raised by 28% (the median by which the solid metals' calculated surface energies exceed their liquids' measured surface tensions), were 1.3 J/m² too high on average, and their differences hardly beat predicting none (1.15 against 1.26 J/m²). The work functions of 41 faces, nearly all of elements, were 0.31 eV off, and 0.11 eV too low on average. Works between other compounds, and the distance, are unchecked. About a fifth of the library was added after this comparison: most of its magnets, ordered alloys and semimetals, every crystal of over 24 atoms, and those with Pr, Nd or a noble gas.", "properties": {"work of separation": {"bar": "missed, with an error in a change of 1.18 J/m², against a bar of 0.45 and 1.44 for predicting no change", "least_change_taken_as_resolved": "1.45 J/m²"}, "contact potential": {"bar": "missed, with an error in a change of 0.41 eV, against a bar of 0.30 and 0.82 for predicting no change", "least_change_taken_as_resolved": "0.45 eV"}}}, "warnings": ["Nothing tests how far the two crystals would react in time, or whether this interface could be grown. Other faces, endings or oxygen contents can give very different values."], "caution": "Some of these results are doubtful; see the notes after them.", "substrate": {"formula": "Ba3SnO", "space_group": "Pm-3m", "lattice_lengths_A": [5.438, 5.438, 5.438], "face": "(110)", "cells_in_the_ending": 1, "outer_planes_before_relaxing": "Ba, BaSnO at 1.9 Å (the cut goes through a plane of Ba₂, and leaves it partly filled, with Ba)", "on_the_relaxed_bare_face": "each element's outermost atom lies at a depth of 0.0 Å for Ba, 1.5 Å for O and 1.7 Å for Sn", "bare_work_function_eV": 1.75}, "film": {"formula": "K", "space_group": "Im-3m", "lattice_lengths_A": [5.304, 5.304, 5.304], "face": "(110)", "cells_in_the_ending": 1, "outer_planes_before_relaxing": "K, K at 3.8 Å", "note": "The lattice lengths are the unstrained crystal's, and the bare levels the strained film's.", "bare_work_function_eV": 2.39}, "fit": "2 cells of K(110) on 1 of Ba₃SnO(110), with [001] along [001], in 41.8 Å² and 23 atoms; the film is strained by +2.5% and +2.5% in the plane and −1.4% along its normal", "values": {"work_of_separation_J_per_m2": 0.34, "shortest_distance_across_A": 2.76, "contact_potential_eV": 0.64}, "standard_errors": {"contact_potential_eV": 0.09}, "definitions": {"work_of_separation_J_per_m2": "The energy to part the interface into two relaxed slabs, with the film still strained.", "shortest_distance_across_A": "The shortest distance between an atom of the substrate and one of the film.", "contact_potential_eV": "The film's work function less the substrate's, on the bare faces that join.", "standard_errors": "Rough allowances for tied endings, a field in a slab, charge in r²SCAN's bands or a semimetal's gap on the k-mesh. They aren't statistical, and leave out the method's own error."}, "search": ["the learned potential PET-MAD, with D3's dispersion, relaxed 32 placings, and has a work of separation of 0.34 J/m² for this one", "Ba₃SnO ends, before relaxing and in one cell of its face, in Ba, BaSnO at 1.9 Å (the cut goes through a plane of Ba₂, and leaves it partly filled, with Ba)"], "other_endings": [], "bonding": "shortest distance across 2.76 Å (K–O, the film's atom first); contacts within 1.17 times their covalent radii and 0.7 Å of both atoms' shortest: K–O 2.4 per nm² at 2.76 Å, K–Ba 4.8 per nm² at 4.09 Å", "structure": {"cell_A": [[5.438, 0.0, 0.0], [0.0, 7.69, 0.0], [0.0, 0.0, 38.4]], "symbols": "Ba Ba Sn O Ba Ba Ba Sn O Ba Ba Ba Sn O Ba K K K K K K K K", "substrate_atoms": 15, "positions_from_the_learned_potential_A": [[2.71, 6.25, 7.49], [5.43, 3.7, 8.84], [5.44, 7.58, 9.16], [2.72, 4.2, 8.94], [2.72, 1.77, 10.71], [2.72, 5.56, 11.12], [0.0, 0.0, 12.83], [0.0, 3.85, 12.83], [2.72, 0.0, 12.83], [2.72, 5.73, 14.69], [2.72, 1.85, 14.74], [5.44, 3.73, 16.49], [0.0, 7.6, 16.75], [2.72, 3.98, 16.7], [2.72, 5.85, 18.37], [0.01, 3.68, 30.91], [2.73, 3.68, 27.22], [0.02, 3.94, 22.91], [2.71, 1.98, 18.57], [2.73, 7.52, 30.91], [0.01, 7.52, 27.22], [2.72, 0.09, 23.91], [5.43, 0.08, 20.72]], "relaxed_positions_A": [[2.71, 6.25, 7.49], [5.43, 3.7, 8.84], [5.44, 7.58, 9.16], [2.72, 4.2, 8.94], [2.72, 1.77, 10.71], [2.72, 5.56, 11.12], [0.0, 0.0, 12.83], [0.0, 3.85, 12.83], [2.72, 0.0, 12.83], [2.72, 5.75, 14.73], [2.72, 1.87, 14.75], [5.44, 3.71, 16.58], [0.0, 7.61, 16.66], [2.72, 3.98, 16.7], [2.72, 5.83, 18.41], [0.01, 3.67, 31.02], [2.73, 3.67, 27.33], [0.01, 3.99, 22.71], [2.72, 2.02, 18.64], [2.73, 7.51, 31.02], [0.01, 7.52, 27.33], [2.73, 0.06, 23.96], [5.44, 0.17, 20.68]], "largest_force_eV_per_A": 0.021}, "notes_on_the_results": {"warnings": ["Ba₃SnO has few states at its Fermi level, which its faces, strain or doping can therefore move, and it's calculated without spin–orbit coupling. On this k-mesh its slab shows a gap of 0.19 eV, within which that level is unsure, and the standard errors allow half of it.", "The joined cell has rearranged, moving an atom of K in K by 2.1 Å, and another search could end elsewhere.", "In the joined cell, through much of the slab of K, some distances between neighbours have changed by about 0.4 Å beyond any strain, so it may no longer have the structure that is named."]}, "run_times": ["structure search with the learned potential PET-MAD and D3 (23 atoms): 89 s on 16 vCPUs (AMD EPYC).", "r²SCAN+rVV10 relaxation of a slab in our DFT code, 3 runs (8 to 23 atoms): 15 to 111 s each on 16 vCPUs (AMD EPYC, Intel Xeon).", "r²SCAN+rVV10 single point of a slab in our DFT code, 3 runs (8 to 23 atoms): 49 to 367 s each on 16 vCPUs (AMD EPYC, Intel Xeon)."]}